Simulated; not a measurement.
{"formula": "C28H16Cu2FeN12", "space_group": "P-1", "property": "point defect", "of": {"defect": "S on N's site", "site": ["N", "2i", 0.1988, 0.7872, 0.0223]}, "method": {"name": "HSE06 supercell at one k-point, with the atoms held where r²SCAN+rVV10 left them after a search in PBEsol, and corrected for its size", "program": "VASP 6.6.1, with our DFT code for the band gap and the permittivities, and pydefect 0.10.1 for the correction"}, "notes": ["Only the nearest neighbours are listed, so longer bonds may be left out.", "HSE06 may make the gap of a non-magnetic compound of Fe far too wide, as it does pyrite's by over 1 eV, so levels may lie nearer one edge or both than is given.", "The remaining notes are on the crystal's structure and ground state.", "The gap in r²SCAN+rVV10 is typically 20 to 30% too narrow, by our tests."], "caution": "Some of these results are doubtful; see the notes after them.", "structure": {"cell": {"a": 6.69, "b": 7.605, "c": 13.37, "alpha": 75.41, "beta": 84.65, "gamma": 80.38}, "sites": [["Fe", "1a", 0, 0, 0], ["Cu", "2i", 0.4348, 0.398, 0.082], ["C", "2i", 0.0087, 0.8386, 0.2177], ["C", "2i", 0.0361, 0.6034, 0.7638], ["C", "2i", 0.0604, 0.2433, 0.6825], ["C", "2i", 0.0617, 0.7098, 0.6646], ["C", "2i", 0.0892, 0.6588, 0.3881], ["C", "2i", 0.1902, 0.5702, 0.8314], ["C", "2i", 0.2449, 0.7796, 0.6368], ["C", "2i", 0.2688, 0.242, 0.6592], ["C", "2i", 0.2742, 0.8943, 0.5364], ["C", "2i", 0.275, 0.2205, 0.0748], ["C", "2i", 0.3149, 0.651, 0.0364], ["C", "2i", 0.3172, 0.0879, 0.8375], ["C", "2i", 0.3939, 0.7401, 0.7091], ["C", "2i", 0.3969, 0.1599, 0.7389], ["N", "2i", 0.1166, 0.0879, 0.8591], ["N", "2i", 0.1721, 0.1294, 0.0511], ["N", "2i", 0.1988, 0.7872, 0.0223], ["N", "2i", 0.2175, 0.5731, 0.4399], ["N", "2i", 0.2918, 0.9892, 0.4547], ["N", "2i", 0.3662, 0.6381, 0.8052], ["H", "2i", 0.0557, 0.259, 0.3902], ["H", "2i", 0.1034, 0.4526, 0.2094], ["H", "2i", 0.1686, 0.8395, 0.1974], ["H", "2i", 0.1736, 0.4882, 0.9099], ["H", "2i", 0.3256, 0.3065, 0.5825], ["H", "2i", 0.4137, 0.0283, 0.9017], ["H", "2i", 0.4405, 0.8478, 0.2754], ["H", "2i", 0.4641, 0.2055, 0.3108]], "relaxed_in": "r²SCAN+rVV10", "starting_structure": "a measured one from the Crystallography Open Database"}, "values": {"host_band_gap_eV": 2.72, "stable_charges": [1, 0], "transition_levels": [{"charges": "+1/0", "above_valence_band_eV": 1.01, "below_conduction_band_eV": 1.71}]}, "ground_state": {"method": "r²SCAN+rVV10", "program": "our DFT code", "energy_above_hull_meV_per_atom": 283, "magnetic_order": "none"}, "notes_on_the_results": {"notes": ["Charges from +1 to −1 were calculated, in a supercell of 118 atoms whose images lie 9.3 Å apart. There, at one mean-value k-point, away from Γ, VASP relaxed twelve defect structures with PBEsol, and then, with r²SCAN+rVV10, the best at each charge that the defect held. A relaxation stops, often at its first step in the second functional, once it is predicted to gain under 4 meV more in the first or 8 meV in the second, and that gain is counted. One that runs out of steps may have up to 50 meV left. The size correction (after Kumagai and Oba) uses a static permittivity of 3.6 to 4.7 by axis. Of two sites it is on the one that is lowest at a charge of +1, by 0.01 eV in PBEsol. Its other charges were started only there, and on another site its levels may differ. Of the six sites that N has, only three were calculated.", "VASP then ran HSE06 on three of the defect's structures and on the perfect cell, with the atoms held. Those are the states that were stable in r²SCAN or might become so, and the hybrid hasn't tested any other charge. The valence-band top is the perfect cell's highest level, moved by r²SCAN's step from its k-point to the true top, and the gap of 2.7 eV is HSE06's by our DFT code.", "As the Fermi level rises through the gap, the defect's charge goes from +1 to 0. (+1/0) lies 1.01 eV above the valence-band top and 1.71 eV below the conduction-band bottom. No negative state was found to be stable in the gap (though the crossing (0/−1) lies only 0.24 eV inside the conduction band).", "Counting from the valence-band top, the study from r²SCAN+rVV10's energies, in the same gap, has (+1/0) at 0.96 eV; (0/−1) at 2.54 eV.", "At a charge of +1, it has 1 C at 1.57 Å, where N had 1 C at 1.17 Å, and lies 0.6 Å off the site. At a charge of 0, with one unpaired electron and 60% of the atoms' spin on one C and one Fe, it has 1 C at 1.58 Å, where N had 1 C at 1.17 Å, and lies 0.8 Å off the site, and one H atom has moved 0.8 Å away from the defect's site.", "At a charge of +1, HSE06 leaves a force of 1.2 eV/Å, net of any in the perfect cell, on an atom, so that state might gain up to some tenths of an eV by relaxing.", "It didn't settle on every site, so a lower one may have been missed.", "The remaining notes are on the crystal's structure and ground state.", "Its volume ends 6% smaller than in the measured structure from which it began. The calculation leaves out thermal and zero-point expansion."], "on_the_method": {"known_error": "Twenty donors' levels were 0.13 eV from measured ones on average, but the eight deeper than 0.1 eV were 0.3 off and the worst 1.2."}}, "run_times": {"this_property": ["Our DFT code, r²SCAN single point, 2 runs (59 atoms): 10 s (18 k-points) and 24 s (80 k-points) on 16 vCPUs (AMD EPYC).", "Our DFT code, r²SCAN single point with band energies, 4 runs (59 atoms): from 16 s (18 k-points, bands at 15 k-points) to 33 s (18 k-points, bands at 88 k-points) on 16 vCPUs (AMD EPYC), summing to 95 s.", "Our DFT code, HSE06 single point with band energies (59 atoms, 18 k-points, bands at 6 k-points): 7.2 min on 32 vCPUs (AMD EPYC).", "Our DFT code, r²SCAN DFPT Γ-point phonons, permittivity and Born charges with their ground state (59 atoms, 40 k-points, further k-points of its own for the field's response): 7.5 min on 16 vCPUs (Intel Xeon).", "pydefect, finite-size charge corrections, 12 runs: 2 to 4 s each on 4 vCPUs (AMD EPYC), summing to 37 s.", "Its runs, timed or not, include those on the perfect crystal, and the semilocal search for the defect's structures."]}}